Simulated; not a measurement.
{"material": "amorphous SiO₂/largely crystalline HfO₂ with an oxide layer of 75% Ga and 25% Nb", "family": "dipole layers between amorphous silica and largely crystalline hafnia", "design": {"dopant": "Nb", "codopant": "Ga", "share": 75}, "added_cations_1e14_per_cm2": {"Ga": 5.44, "Nb": 1.81}, "method": "Learned potentials made this structure. NEP89 quenched the two films, and PET-MAD relaxed them, and then, with every mass set to 25 u, melted the middle of the stack at 5000 K, held it at 3200 K for 4.5 ps, cooled it to 1400 K in 9 ps and then to 100 K, and relaxed it. r²SCAN at 500 eV (PAW, Γ point, dipole correction) then relaxed it for up to 12 steps, towards 0.12 eV/Å. Atoms tagged 0 stayed where the potentials put them, and those tagged 2 moved as one body. The undoped stacks' and crystalline oxides' values were calculated beforehand in the DFT code, with the same PAW files. A threshold shift is the vacuum step of a blank, which is the same stack with a layer of HfO₂, less this stack's.", "check_against_measurements": "This method missed its check: for six elements, differences between mean shifts were 0.32 V off, where 0.25 was allowed and predicting no change gives 0.44. That supports a large change's direction, and not its size. The other quantities are unchecked. No measured shift was compared for Ga. No measured shift was compared for Nb.", "limits": "There is no silicon channel, gate metal or fixed charge, and the layer was put at the interface by hand. The potentials have no explicit long-range electrostatics. PET-MAD's energies favour large dipoles more than r²SCAN's do, so it probably exaggerates differences between layers. The slab's free faces can set its gap. The melt's height is fixed by an assumed volume for each oxide, which the added thickness mostly repeats.", "note": "This is one small glass. Its step scatters from glass to glass by 0.6 to 1.2 V, depending on the layer, so only the mean of many is a prediction. A state's shares are as the DFT code divides it among the atoms, and another division would give other shares.", "zero_of_the_shifts": "The blank only adds HfO₂ to HfO₂, which should shift nothing, yet its vacuum step lies 0.26 ± 0.05 V from that of the stack with no layer, for an unknown cause. So the zero of these shifts is unsure by about that much, and those from the blank were mostly more negative than the measured ones.", "threshold_shift_of_all_cells_V": {"mean": 0.107, "standard_error": 0.062, "cells": 126, "mean_from_the_stack_with_no_layer": 0.369}, "r2SCAN": {"vacuum_step_hafnia_less_silica_eV": -1.99, "slab_gap_eV": 3.382, "highest_filled_state_shares": {"O": 0.95, "Si": 0.0, "Hf": 0.01, "Nb": 0.0, "Ga": 0.04}, "lowest_empty_state_shares": {"O": 0.33, "Si": 0.01, "Hf": 0.03, "Nb": 0.62, "Ga": 0.01}, "threshold_shift_V": 0.2, "largest_force_left_eV_per_angstrom": 0.109, "dopants": {"Ga": {"effective_coordination_number": 4.25, "oxygen_bond_angstrom": 1.879, "share_of_its_oxygens_on_Si": 0.27, "share_of_its_oxygens_on_Hf": 0.68}, "Nb": {"effective_coordination_number": 4.38, "oxygen_bond_angstrom": 1.876, "share_of_its_oxygens_on_Si": 0.38, "share_of_its_oxygens_on_Hf": 0.38}}, "Si_O_Si_bridges": 42, "oxygens_on_one_Si": 12, "O_O_bonds": 0}, "structure_from_the_learned_potentials": {"cell_angstrom": [10.5, 10.5, 29.0], "elements": "O O Si O Si O Si O O O O Si O Si O O Si O O O O O O Si O O O O Si O O O Si Si Si O O Si O O Si O Si O O Si Si O O Si O Si Si O Si Si O O O O O O O O O O O Si O O Si Si Hf O O Hf O Hf Hf O O O O O O Hf O Hf O O O O O Hf Hf O Hf Hf O O Hf Hf O O Hf Hf Hf O O Hf O Hf O O O O O O Hf Hf O O O Hf O Hf O O O O O O O O O O O O Hf O O O Hf Hf O O O O Nb Ga O O O Ga Ga O O O O O O Ga Ga O Nb Ga", "tags": "1110001100010010101011111100111101111010010011000101000010111001101101012222221122122222112122221221112112112121112222121212112111211111211211211111111111111111111111", "positions_angstrom": [[2.209, 3.766, 12.662], [2.723, 4.903, 10.238], [1.902, 7.456, 11.457], [10.055, 2.446, 9.194], [4.059, 4.326, 6.244], [10.076, 6.903, 8.036], [1.684, 4.732, 11.47], [9.212, 4.251, 13.009], [9.13, 8.247, 6.157], [6.52, 6.773, 7.999], [8.006, 0.011, 6.089], [4.887, 7.891, 11.361], [5.602, 4.932, 6.178], [1.937, 6.441, 5.936], [1.293, 7.615, 9.972], [5.473, 0.71, 6.826], [8.139, 5.203, 12.382], [7.048, 4.171, 8.231], [6.791, 5.003, 13.371], [9.766, 10.467, 7.942], [8.682, 0.614, 10.446], [5.339, 8.101, 9.83], [3.724, 0.579, 10.837], [3.234, 1.598, 9.699], [5.333, 4.997, 9.868], [8.68, 6.726, 12.469], [3.003, 5.303, 5.398], [2.064, 6.485, 7.561], [7.404, 1.303, 11.19], [7.675, 1.599, 12.786], [4.242, 2.842, 9.708], [6.195, 7.292, 12.11], [3.913, 1.186, 6.67], [7.711, 7.883, 11.889], [6.763, 4.17, 9.851], [4.519, 9.165, 12.277], [1.292, 6.135, 12.14], [9.46, 9.825, 6.452], [7.734, 5.038, 10.812], [7.665, 1.368, 8.284], [1.809, 9.397, 6.193], [7.908, 8.012, 10.253], [6.841, 5.403, 7.175], [6.835, 9.361, 8.202], [6.224, 0.226, 11.081], [0.351, 2.555, 10.61], [6.793, 7.977, 9.058], [0.389, 10.054, 5.668], [3.007, 0.001, 5.961], [4.845, 0.19, 11.939], [3.948, 2.685, 5.952], [3.929, 4.376, 9.324], [1.074, 7.456, 8.396], [0.328, 6.162, 5.631], [9.141, 1.09, 8.958], [9.542, 6.713, 6.509], [4.654, 1.256, 19.892], [3.537, 4.511, 7.724], [1.472, 8.664, 12.427], [5.107, 0.924, 13.355], [0.359, 4.156, 10.796], [3.166, 1.264, 8.116], [1.465, 8.93, 7.756], [7.814, 10.179, 15.71], [3.486, 7.118, 11.394], [2.218, 7.992, 5.431], [10.406, 1.84, 11.967], [1.952, 3.623, 14.251], [8.254, 5.712, 6.396], [1.794, 2.014, 10.201], [6.946, 0.243, 7.332], [1.613, 8.993, 14.002], [9.88, 8.881, 23.165], [2.876, 2.384, 21.596], [8.125, 4.788, 23.592], [8.128, 0.974, 22.076], [9.874, 2.386, 21.593], [4.627, 0.974, 22.08], [4.743, 10.485, 18.151], [1.146, 9.03, 19.674], [2.876, 7.632, 21.58], [1.128, 10.026, 23.597], [4.511, 6.51, 19.997], [8.131, 10.03, 23.597], [9.878, 5.104, 21.777], [6.378, 8.883, 23.169], [6.376, 10.358, 21.787], [1.129, 6.219, 22.06], [5.98, 2.852, 15.248], [8.206, 1.204, 19.91], [4.624, 10.029, 23.602], [6.513, 1.262, 17.925], [9.883, 7.632, 21.577], [2.878, 3.637, 23.178], [6.377, 3.64, 23.173], [8.126, 2.344, 23.549], [9.888, 2.692, 19.451], [9.876, 3.638, 23.175], [9.879, 10.358, 21.781], [10.012, 9.313, 17.684], [2.93, 7.964, 19.416], [6.67, 1.088, 14.654], [4.629, 2.342, 23.553], [2.842, 4.531, 18.054], [6.363, 7.818, 19.453], [1.128, 0.973, 22.075], [8.207, 5.356, 18.173], [8.644, 7.395, 15.544], [1.128, 7.583, 23.535], [9.881, 7.985, 19.538], [1.128, 4.782, 23.593], [3.088, 0.992, 15.573], [1.188, 3.683, 19.772], [1.175, 6.512, 19.8], [6.378, 5.105, 21.772], [8.13, 7.59, 23.531], [6.373, 2.385, 21.592], [2.88, 5.102, 21.779], [3.0, 2.8, 19.375], [8.128, 6.223, 22.058], [2.885, 9.49, 17.871], [4.629, 4.786, 23.593], [7.993, 3.745, 19.397], [2.877, 8.88, 23.167], [1.049, 1.234, 19.816], [8.06, 10.361, 17.954], [1.123, 2.339, 23.55], [6.354, 9.193, 17.893], [8.131, 6.512, 19.979], [8.155, 9.046, 19.551], [6.38, 7.635, 21.579], [2.047, 5.095, 14.932], [9.659, 1.481, 17.772], [3.048, 1.515, 17.83], [4.64, 9.028, 19.692], [1.134, 0.775, 16.286], [4.631, 7.589, 23.531], [9.518, 6.827, 17.976], [6.46, 2.432, 19.538], [2.878, 10.357, 21.784], [10.042, 4.254, 17.999], [6.293, 6.19, 18.179], [4.628, 6.221, 22.058], [1.178, 0.037, 18.212], [2.384, 10.376, 14.132], [8.699, 1.967, 14.973], [7.998, 9.152, 12.874], [3.633, 6.974, 17.667], [2.874, 6.453, 15.915], [10.199, 1.897, 15.993], [6.916, 2.695, 10.499], [4.683, 5.574, 15.657], [4.918, 3.734, 19.185], [8.626, 8.879, 14.559], [4.549, 5.436, 18.451], [0.176, 8.873, 14.804], [1.218, 6.686, 16.889], [7.604, 4.767, 16.322], [4.894, 0.33, 16.063], [2.617, 7.875, 14.771], [0.529, 2.922, 14.629], [1.11, 5.169, 18.494], [9.399, 2.502, 13.314], [3.159, 2.784, 14.893], [6.25, 4.651, 15.116], [10.193, 7.703, 16.416]]}, "structure_after_r2SCAN": {"cell_angstrom": [10.5, 10.5, 29.0], "elements": "O O Si O Si O Si O O O O Si O Si O O Si O O O O O O Si O O O O Si O O O Si Si Si O O Si O O Si O Si O O Si Si O O Si O Si Si O Si Si O O O O O O O O O O O Si O O Si Si Hf O O Hf O Hf Hf O O O O O O Hf O Hf O O O O O Hf Hf O Hf Hf O O Hf Hf O O Hf Hf Hf O O Hf O Hf O O O O O O Hf Hf O O O Hf O Hf O O O O O O O O O O O O Hf O O O Hf Hf O O O O Nb Ga O O O Ga Ga O O O O O O Ga Ga O Nb Ga", "tags": "1110001100010010101011111100111101111010010011000101000010111001101101012222221122122222112122221221112112112121112222121212112111211111211211211111111111111111111111", "positions_angstrom": [[2.369, 3.804, 12.5], [2.743, 4.999, 10.146], [2.002, 7.459, 11.413], [10.055, 2.446, 9.194], [4.059, 4.326, 6.244], [10.076, 6.903, 8.036], [1.733, 4.781, 11.382], [9.318, 4.315, 12.921], [9.13, 8.247, 6.157], [6.52, 6.773, 7.999], [8.006, 0.011, 6.089], [4.958, 7.939, 11.4], [5.602, 4.932, 6.178], [1.937, 6.441, 5.936], [1.368, 7.61, 9.95], [5.473, 0.71, 6.826], [8.262, 5.255, 12.245], [7.048, 4.171, 8.231], [6.884, 5.017, 13.166], [9.766, 10.467, 7.942], [8.691, 0.625, 10.448], [5.362, 8.119, 9.856], [3.754, 0.622, 10.845], [3.27, 1.623, 9.686], [5.365, 5.014, 9.891], [8.788, 6.776, 12.366], [3.003, 5.303, 5.398], [2.064, 6.485, 7.561], [7.434, 1.342, 11.188], [7.757, 1.651, 12.769], [4.271, 2.872, 9.702], [6.298, 7.402, 12.138], [3.913, 1.186, 6.67], [7.815, 7.947, 11.832], [6.796, 4.199, 9.839], [4.57, 9.22, 12.3], [1.332, 6.166, 12.092], [9.46, 9.825, 6.452], [7.85, 5.088, 10.683], [7.665, 1.368, 8.284], [1.809, 9.397, 6.193], [7.95, 8.035, 10.198], [6.841, 5.403, 7.175], [6.835, 9.361, 8.202], [6.243, 0.281, 11.133], [0.399, 2.58, 10.569], [6.793, 7.977, 9.058], [0.389, 10.054, 5.668], [3.007, 0.001, 5.961], [4.855, 0.26, 11.973], [3.948, 2.685, 5.952], [3.966, 4.404, 9.306], [1.074, 7.456, 8.396], [0.328, 6.162, 5.631], [9.141, 1.09, 8.958], [9.542, 6.713, 6.509], [5.116, 1.37, 19.605], [3.537, 4.511, 7.724], [1.616, 8.745, 12.281], [5.123, 1.02, 13.394], [0.402, 4.182, 10.743], [3.166, 1.264, 8.116], [1.465, 8.93, 7.756], [8.178, 10.211, 15.567], [3.586, 7.11, 11.462], [2.218, 7.992, 5.431], [10.491, 1.854, 11.934], [2.221, 3.798, 14.108], [8.254, 5.712, 6.396], [1.831, 2.054, 10.151], [6.946, 0.243, 7.332], [1.894, 9.176, 13.801], [10.342, 8.982, 22.857], [3.339, 2.484, 21.288], [8.588, 4.888, 23.284], [8.591, 1.074, 21.768], [10.337, 2.487, 21.285], [5.09, 1.074, 21.772], [5.16, 10.571, 17.903], [1.586, 9.137, 19.391], [3.339, 7.732, 21.272], [1.59, 10.126, 23.289], [4.97, 6.593, 19.688], [8.594, 10.131, 23.289], [10.341, 5.205, 21.469], [6.841, 8.983, 22.861], [6.839, 10.459, 21.479], [1.592, 6.32, 21.752], [6.231, 2.868, 15.167], [8.634, 1.296, 19.613], [5.087, 10.13, 23.294], [6.954, 1.367, 17.603], [10.346, 7.733, 21.269], [3.341, 3.738, 22.87], [6.84, 3.741, 22.865], [8.588, 2.445, 23.241], [10.35, 2.808, 19.161], [10.339, 3.739, 22.867], [10.342, 10.459, 21.473], [10.442, 9.408, 17.425], [3.366, 8.075, 19.137], [6.929, 1.087, 14.639], [5.092, 2.443, 23.245], [3.287, 4.634, 17.78], [6.807, 7.897, 19.162], [1.591, 1.073, 21.767], [8.65, 5.444, 17.843], [9.021, 7.441, 15.321], [1.59, 7.684, 23.227], [10.335, 8.077, 19.244], [1.591, 4.882, 23.285], [3.558, 1.109, 15.193], [1.644, 3.785, 19.477], [1.626, 6.606, 19.505], [6.84, 5.206, 21.464], [8.593, 7.69, 23.223], [6.836, 2.485, 21.284], [3.342, 5.203, 21.471], [3.464, 2.898, 19.056], [8.591, 6.323, 21.75], [3.32, 9.593, 17.6], [5.092, 4.887, 23.285], [8.45, 3.835, 19.067], [3.34, 8.981, 22.859], [1.538, 1.341, 19.515], [8.503, 10.457, 17.742], [1.586, 2.44, 23.242], [6.792, 9.296, 17.667], [8.582, 6.587, 19.674], [8.608, 9.128, 19.303], [6.842, 7.736, 21.271], [2.468, 5.324, 14.625], [10.142, 1.55, 17.543], [3.555, 1.619, 17.517], [5.071, 9.124, 19.43], [1.617, 0.926, 16.009], [5.094, 7.689, 23.223], [9.969, 6.906, 17.695], [6.906, 2.54, 19.221], [3.34, 10.457, 21.476], [10.502, 4.348, 17.692], [6.743, 6.293, 17.876], [5.091, 6.322, 21.75], [1.617, 0.14, 17.915], [2.606, 10.595, 13.795], [9.006, 1.999, 14.906], [8.173, 9.231, 12.765], [4.058, 7.11, 17.4], [3.27, 6.651, 15.652], [10.619, 1.998, 15.775], [6.953, 2.742, 10.524], [5.045, 5.652, 15.539], [5.385, 3.838, 18.835], [8.941, 8.952, 14.385], [4.989, 5.548, 18.105], [0.489, 9.035, 14.637], [1.644, 6.804, 16.63], [7.978, 4.813, 16.03], [5.31, 0.303, 15.824], [2.967, 8.134, 14.576], [0.782, 3.225, 14.568], [1.56, 5.265, 18.199], [9.488, 2.576, 13.226], [3.442, 2.965, 14.724], [6.528, 4.658, 14.95], [10.59, 7.795, 16.142]]}, "run_times": ["melt and quench of 2 cells with the learned potential PET-MAD, 64 runs (166 atoms): 2,062 to 4,913 s each on 4 vCPUs (AMD EPYC, Intel Xeon).", "r²SCAN relaxation, 128 runs (166 atoms): 105 to 1,262 s each on 16 vCPUs (AMD EPYC, Intel Xeon).", "HSE06 single point, 4 runs (166 atoms): 441 to 734 s each on 16 vCPUs (AMD EPYC)."]}